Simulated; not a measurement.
{"formula": "SrTaO2N", "space_group": "Pmn2_1", "property": "relaxed structure and formation energy", "method": {"name": "r²SCAN", "program": "dft", "known_error": "On oxides and halides in our tests, it missed measured formation enthalpies by 0.07 eV per atom and volumes by 1% on average. Its competing phases and elements may have used any of our builds. Put on one zero, their energies agreed within 0.13 meV per atom in nine of ten, but about one magnetic run in fifty ended in another state."}, "notes": ["A learned potential took the relaxation's first steps, and DFT finished it. No distortion of lower symmetry was looked for, except any that an order of spins or orbitals brings, so the crystal may be unstable against one.", "The values with spin–orbit coupling rest on a further run, with no atom moved. All the others leave it out.", "The hull is built from a list of measured and predicted phases of these elements, in the same method. Most of those were relaxed by a learned potential and then loosely by DFT, which in a few left the potential's cell as it was.", "In our tests the cohesive energies of 22 transition metals missed by 0.4 eV per atom on average, and a compound carries its elements' errors in proportion.", "A label such as Sr1 counts that element's sites, in the structure's order.", "The formation energy is relative to fcc Sr (ferromagnetic in r²SCAN, unlike the real metal; the moments lower that metal by about 8 meV per Sr atom), bcc Ta, O₂ molecules and N₂ molecules.", "The gap in r²SCAN is typically 20 to 30% too narrow, by our tests."], "values": {"formation_energy_eV_per_atom": -2.681, "energy_above_hull_meV_per_atom": 0, "cohesive_energy_eV_per_atom": 6.73, "band_gap_eV": 1.49, "gap_is_direct": true, "least_direct_gap_eV": 1.49, "density_g_per_cm3": 7.96, "volume_Å3_per_atom": 13.12, "magnetic_order": "none", "formation_energy_with_spin_orbit_eV_per_atom": -2.678, "band_gap_with_spin_orbit_eV": 1.43, "least_direct_gap_with_spin_orbit_eV": 1.43, "dimensions_of_bonding": 3, "is_polar": true, "nearest_neighbours_Å": {"Ta–N": 1.91, "Ta–O": 2.01, "Sr–O": 2.55}, "neighbours": {"Sr1 and Sr2": "8 O at 2.55 to 3.20 Å and 4 N at 2.74 to 3.04 Å [SrO₈N₄ cuboctahedron]", "Ta": "2 N at 1.91 and 2.03 Å and 4 O (2 at 2.01, 1 at 2.04 and 1 at 2.21 Å) [TaN₂O₄ octahedron, uneven bonds, angles 83 to 96°]", "O1 and O2": "2 Ta at 2.01 Å (156 to 164° apart) and 4 Sr (2 at 2.55 to 2.70 and 2 at 3.08 to 3.20 Å)", "O3": "2 Ta at 2.04 and 2.21 Å (168° apart) and 4 Sr at 2.60 to 2.99 Å", "N": "2 Ta at 1.91 and 2.03 Å (169° apart) and 4 Sr at 2.74 to 3.04 Å"}, "shortest_distances_of_other_pairs_Å": {"Sr–Ta": 3.46, "Sr–Sr": 3.92, "Ta–Ta": 3.92}, "lowest_mixture_of_other_formulas": [{"formula": "Sr2TaO3N", "space_group": "Cmcm", "share_of_atoms": 0.467, "formation_energy_eV_per_atom": -2.794, "structure_is_from": "OQMD"}, {"formula": "Sr5Ta4O15", "space_group": "P-3c1", "share_of_atoms": 0.32, "formation_energy_eV_per_atom": -3.329, "structure_is_from": "the Materials Project"}, {"formula": "Ta3N5", "space_group": "Cmcm", "share_of_atoms": 0.213, "formation_energy_eV_per_atom": -1.274, "structure_is_from": "the Materials Project"}], "energy_above_that_mixture_meV_per_atom": -40}, "measured": ["Measured on SrTaO2N (perovskite, I4/mcm): band gap 2.2 eV.", "Measured on SrTaO2N (alloy, I4/mcm): band gap 2.16 eV (diffuse reflectance).", "Measured on SrTaO2N (I4/mcm): optical gap 2.1 eV (powder, diffuse reflectance onset).", "Measured on SrTaO2N (perovskite, I4/mcm): optical gap 2.2 eV (diffuse reflectance).", "Measured on SrTaO2N (perovskite, I4/mcm): optical gap 2.1 eV (powder, 298 K, diffuse reflectance onset)."], "structure": {"cell": {"a": 7.916, "b": 5.768, "c": 5.748}, "sites": [["Sr", "2a", 0, 0.23, 0], ["Sr", "2a", 0, 0.7669, 0.4982], ["Ta", "4b", 0.2486, 0.2688, 0.493], ["O", "2a", 0, 0.2311, 0.5559], ["O", "2a", 0, 0.7702, 0.9623], ["O", "4b", 0.2262, 0.9979, 0.2665], ["N", "4b", 0.2264, 0.4997, 0.2566]], "relaxed_in": "r²SCAN", "before_relaxation": {"source": "a calculated one from the Open Quantum Materials Database", "space_group": "Pmn2_1", "cell": {"a": 7.924, "b": 5.756, "c": 5.739}, "sites": [["Sr", "2a", 0, 0.2326, 0], ["Sr", "2a", 0, 0.763, 0.4954], ["Ta", "4b", 0.2492, 0.2673, 0.494], ["O", "2a", 0, 0.2309, 0.5559], ["O", "2a", 0, 0.7706, 0.9468], ["O", "4b", 0.2221, 0.9956, 0.2582], ["N", "4b", 0.222, 0.4977, 0.2482]]}}, "notes_on_the_results": {"notes": ["Through its 8 O and 4 N, each Sr shares faces with 6 Sr and 8 Ta, and corners with 12 Sr. Through its 4 O and 2 N, Ta shares faces with 8 Sr, and corners with 6 Ta (Ta–N/O–Ta 156 to 169°).", "Another structure of this formula, one from the Materials Project in space group Pmc2_1, lies 3 meV per atom above the crystal, which counts as a tie, and has nearly the same volume.", "No moments survive from a start with parallel spins.", "The band gap is direct, at Γ."]}, "run_times": {"relaxation_and_ground_state": ["The learned potential PET-MAD, first guess at the structure, which DFT may not use (20 atoms): 13 s on 4 vCPUs (AMD EPYC).", "r²SCAN single point, 2 runs (20 atoms): 10 s (24 k-points) and 25 s (36 k-points, spin-polarised) on 4 vCPUs (AMD EPYC).", "r²SCAN relaxation (20 atoms, 36 k-points, 9 steps): 40 s on 4 vCPUs (AMD EPYC).", "r²SCAN relaxation (20 atoms, 150 k-points, 2 steps): 14 s on 16 vCPUs (AMD EPYC).", "r²SCAN single point with band energies (20 atoms, 36 k-points, bands at 72 k-points): 17 s on 16 vCPUs (AMD EPYC).", "r²SCAN single point with band energies (20 atoms, 36 k-points, bands at 4 k-points): 16 s on 4 vCPUs (AMD EPYC).", "r²SCAN+SOC single point with band energies (20 atoms, 24 k-points, bands at 12 k-points): 19 s on 16 vCPUs (AMD EPYC).", "Together these used 20 vCPU-minutes."]}}